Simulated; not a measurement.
{"formula": "In3Se2", "space_group": "R-3m", "property": "relaxed structure and formation energy", "method": {"name": "r²SCAN+rVV10", "program": "dft", "known_error": "On compounds with a large volume per atom in our tests, it missed measured formation enthalpies by 0.06 eV per atom and volumes by 1.7% on average. Its competing phases and elements may have used any of our builds. Put on one zero, their energies agreed within 0.13 meV per atom in nine of ten, but about one magnetic run in fifty ended in another state."}, "notes": ["A learned potential took the relaxation's first steps, and DFT finished it. No distortion of lower symmetry was looked for, except any that an order of spins or orbitals brings, so the crystal may be unstable against one.", "The hull is built from a list of measured and predicted phases of these elements, in the same method. Most of those were relaxed by a learned potential and then loosely by DFT, which in a few left the potential's cell as it was.", "The states at the Fermi level are averaged over about 0.1 eV.", "A label such as In1 counts that element's sites, in the structure's order.", "The formation energy is relative to fcc In and trigonal Se.", "Our list of phases has no other structure of this formula, so none was compared."], "values": {"formation_energy_eV_per_atom": -0.483, "energy_above_hull_meV_per_atom": 40, "cohesive_energy_eV_per_atom": 3.15, "band_gap_eV": 0.0, "states_at_fermi_level_per_eV_per_atom": 0.24, "unenhanced_sommerfeld_coefficient_mJ_per_K2_per_mol_of_atoms": 0.56, "density_g_per_cm3": 6.33, "volume_Å3_per_atom": 26.35, "magnetic_order": "none", "dimensions_of_bonding": 3, "is_polar": false, "nearest_neighbours_Å": {"In–Se": 2.82}, "neighbours": {"In1": "6 Se at 3.08 Å [InSe₆ octahedron, angles 83 to 97°]", "In2": "3 Se at 2.82 Å and 3 In at 3.15 Å", "Se": "6 In (3 at 2.82 and 3 at 3.08 Å)"}, "lowest_mixture_of_other_formulas": [{"formula": "InSe", "space_group": "R3m", "share_of_atoms": 0.8, "formation_energy_eV_per_atom": -0.654, "structure_is_from": "the Materials Project"}, {"formula": "In", "share_of_atoms": 0.2}], "energy_above_that_mixture_meV_per_atom": 40}, "structure": {"cell": {"a": 4.075, "c": 27.478}, "sites": [["In", "3a", 0, 0, 0], ["In", "6c", 0, 0, 0.2048], ["Se", "6c", 0, 0, 0.4055]], "relaxed_in": "r²SCAN+rVV10", "before_relaxation": {"source": "a calculated one from the Alexandria database", "space_group": "R-3m", "cell": {"a": 4.145, "c": 28.232}, "sites": [["In", "3a", 0, 0, 0], ["In", "6c", 0, 0, 0.2055], ["Se", "6c", 0, 0, 0.4072]]}}, "notes_on_the_results": {"notes": ["Through its 6 Se, In1 shares edges with 12 In, and corners with 6 In (In–Se–In 173°). Through its 3 Se, In2 shares edges with 3 In, and corners with 9 In (In–Se–In 93 to 173°).", "The relaxed crystal is itself among the listed phases, one from Alexandria.", "No moments survive from a start with parallel spins."]}, "run_times": {"relaxation_and_ground_state": ["The learned potential PET-MAD, first guess at the structure, which DFT may not use (5 atoms): 13 s on 4 vCPUs (AMD EPYC).", "r²SCAN+rVV10 single point, 3 runs (5 atoms): from 7 s (100 k-points, spin-polarised) to 11 s (338 k-points, spin-polarised, light settings) on 4 vCPUs (AMD EPYC), summing to 26 s.", "r²SCAN+rVV10 relaxation, 2 runs (5 atoms): 10 s (392 k-points, 7 steps) and 14 s (722 k-points, 6 steps) on 16 vCPUs (AMD EPYC).", "r²SCAN+rVV10 single point with band energies (5 atoms, 432 k-points, bands at 208 k-points): 9 s on 16 vCPUs (AMD EPYC).", "Together these used 11 vCPU-minutes."]}}